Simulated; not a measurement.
{"formula": "Tm2Ni21B6", "space_group": "Fm-3m", "property": "relaxed structure and formation energy", "method": {"name": "r²SCAN", "program": "our DFT code", "known_error": "On magnetic metals in our tests, it missed measured formation enthalpies by 0.08 eV per atom and volumes by 2% on average. Its competing phases and elements may have used any of our builds. Put on one zero, their energies agreed within 0.13 meV per atom in nine of ten, but about one magnetic run in fifty ended in another state."}, "notes": ["A learned potential took the relaxation's first steps, and DFT finished it. No distortion of lower symmetry was looked for, except any that an order of spins or orbitals brings, so the crystal may be unstable against one.", "The hull is built from a list of measured and predicted phases of these elements, in the same method. Most of those were relaxed by a learned potential and then loosely by DFT, which in a few left the potential's cell as it was.", "The states at the Fermi level are averaged over about 0.1 eV.", "A label such as Ni1 counts that element's sites, in the structure's order.", "Our list of phases has no other structure of this formula, so none was compared.", "Tm is calculated as trivalent, with its 4f electrons held in the core, so their moment and levels are left out. Its PAW file is pslibrary's, regenerated with an added f projector that was set by agreement with VASP.", "Holding 4f in the core leaves false steps in formation energy from one lanthanide to the next. The energy above the hull mostly cancels these steps. A frozen 4f shell overstates the lanthanides' contraction."], "caution": "Some of these results are doubtful; see the notes after them.", "structure": {"cell": {"a": 10.541}, "sites": [["Tm", "8c", 0.25, 0.25, 0.25], ["Ni", "4a", 0, 0, 0], ["Ni", "32f", 0.3873, 0.3873, 0.3873], ["Ni", "48h", 0, 0.1685, 0.1685], ["B", "24e", 0.2705, 0, 0]], "relaxed_in": "r²SCAN", "before_relaxation": {"source": "a measured one from the Crystallography Open Database", "space_group": "Fm-3m", "cell": {"a": 10.633}, "sites": [["Tm", "8c", 0.25, 0.25, 0.25], ["Ni", "4a", 0, 0, 0], ["Ni", "32f", 0.385, 0.385, 0.385], ["Ni", "48h", 0, 0.165, 0.165], ["B", "24e", 0.275, 0, 0]]}}, "values": {"formation_energy_eV_per_atom": -0.349, "energy_above_hull_meV_per_atom": 0, "band_gap_eV": 0.0, "states_at_fermi_level_per_eV_per_atom": 0.51, "unenhanced_sommerfeld_coefficient_mJ_per_K2_per_mol_of_atoms": 1.21, "density_g_per_cm3": 9.27, "volume_Å3_per_atom": 10.1, "magnetic_order_without_4f_moments": "ferromagnetic", "kind_of_order_is_decided_in_this_method": true, "net_moment_without_4f_moments_μB_per_formula_unit": 1.01, "dimensions_of_bonding": 3, "is_polar": false, "nearest_neighbours_Å": {"Ni–B": 2.08, "Ni–Ni": 2.38, "Tm–Ni": 2.51}, "neighbours": {"Tm": "16 Ni (4 at 2.51 and 12 at 2.90 Å)", "Ni1": "12 Ni at 2.51 Å", "Ni2": "3 B at 2.08 Å, 9 Ni (3 at 2.38 and 6 at 2.66 Å) and 1 Tm at 2.51 Å", "Ni3": "2 B at 2.08 Å (152° apart), 10 Ni (1 at 2.43, 5 at 2.51 and 4 at 2.66 Å) and 2 Tm at 2.90 Å", "B": "8 Ni at 2.08 Å [BNi₈ square antiprism]"}, "lowest_mixture_of_other_formulas": [{"formula": "Ni3B", "space_group": "Pnma", "share_of_atoms": 0.552, "formation_energy_eV_per_atom": -0.241, "structure_is_from": "the Materials Project"}, {"formula": "TmNi4B", "space_group": "P6/mmm", "share_of_atoms": 0.414, "formation_energy_eV_per_atom": -0.509, "structure_is_from": "the Materials Project"}, {"formula": "Ni", "share_of_atoms": 0.035}], "energy_above_that_mixture_meV_per_atom": -5}, "measured": ["Measured at an unlisted temperature: a = 10.633 Å (Dopovidi Akademii Nauk Ukrains'koi RSR, Seriya A: Fiziko-Matematichni Ta Tekhnichni Nauki 42, 87, 1980; COD 1511629). The relaxed volume is 2.6% smaller. In the measured cell, the relaxed fractional coordinates put every atom within 0.06 Å of its measured place.", "Measured: volume 10.36 Å³/atom (diffraction)."], "notes_on_the_results": {"notes": ["The formation energy is relative to hcp Tm (taken without spin, though weak 5d moments would lower that metal by about 25 meV per atom in r²SCAN with 4f frozen), ferromagnetic fcc Ni and α-rhombohedral B.", "The relaxed crystal is itself among the listed phases, one from the Materials Project, and the Materials Project or the COD lists a sample in its space group.", "DFT often gives a metal weak moments, outside its 4f shells, that the real one lacks, so this one's may not be real. In the real crystal, ordered 4f spins can induce such weak moments, and set their order."]}, "run_times": {"relaxation_and_ground_state": ["The learned potential PET-OMat, first guess at the structure, which DFT may not use (29 atoms): 10 s on 4 vCPUs (AMD EPYC).", "Our DFT code, r²SCAN single point, 4 runs (29 atoms): from 16 s (5×5×5 k-mesh, light settings) to 33 s (128 k-points, spin-polarised, light settings) on 4 vCPUs (AMD EPYC), summing to 98 s.", "Our DFT code, r²SCAN single point, 6 runs (spin-polarised): from 29 s (29 atoms, 7×7×7 k-mesh) to 2.0 min (58 atoms, 256 k-points) on 16 vCPUs (AMD EPYC), summing to 5.5 min.", "Our DFT code, r²SCAN relaxation (29 atoms, 5×5×5 k-mesh, spin-polarised, 5 steps): 21 s on 16 vCPUs (AMD EPYC).", "Our DFT code, r²SCAN single point with band energies (29 atoms, 8×8×8 k-mesh, bands at 47 k-points, spin-polarised): 45 s on 16 vCPUs (AMD EPYC).", "Together these used 1.9 vCPU-hours."]}}